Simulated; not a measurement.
{"formula": "Sr2MgSi2O7", "space_group": "P-42_1m", "property": "the gap and the moments in a hybrid functional", "method": {"name": "a hybrid functional, starting from the crystal as relaxed in r²SCAN", "program": "dft", "settings": {"hybrid": "r2SCANh"}, "run_in": "r²SCANh", "as_run": ["The DFT code calculated the crystal as relaxed in r²SCAN, with no atom moved, in r²SCANh, which has 10% exact exchange at every range, with the rest of exchange and correlation from r²SCAN."], "in_general": "Bands and any moments are made self-consistent in the hybrid from the ground state's magnetic order, with atoms held and without spin–orbit coupling. The less a crystal screens, the more exact exchange it needs. In our tests against 125 nonmagnetic solids' measured gaps, HSE06 was mostly nearer where PBE0 gave under 5 eV, which averaged 0.5 too wide. PBE0 was nearer above. Beyond 6.5 eV both fell short. The DFT code gives the levels and the moments, and our own scripts find the band edges among them."}, "notes": ["The DFT code calculated the crystal as relaxed in r²SCAN, with no atom moved, in r²SCANh, which has 10% exact exchange at every range, with the rest of exchange and correlation from r²SCAN."], "values": {"band_gap_by_r²SCANh_in_eV": 6.11}, "structure": {"cell": {"a": 8.013, "c": 5.163}, "sites": [["Sr", "4e", 0.1653, 0.6653, 0.492], ["Mg", "2a", 0, 0, 0], ["Si", "4e", 0.3613, 0.8613, 0.0561], ["O", "2c", 0, 0.5, 0.8369], ["O", "4e", 0.3601, 0.8601, 0.7454], ["O", "8f", 0.0794, 0.1899, 0.8019]], "relaxed_in": "r²SCAN", "starting_structure": "a measured one from the Crystallography Open Database"}, "notes_on_the_results": {"notes": ["Band gap (r²SCANh): 6.11 eV, indirect, from Z to Γ. The least direct gap is 6.40 eV, at Γ. r²SCAN's own gap is 5.26 eV, and its least direct gap is 5.54 eV."]}, "run_times": {"this_calculation": ["r²SCANh single point (24 atoms, 16 k-points): 29 s on 16 vCPUs (Intel Xeon)."]}}